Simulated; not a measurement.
{"formula": "C16H14N4", "space_group": "P-1", "property": "band gap", "method": {"name": "HSE06, without phonons or spin–orbit coupling, but for the values that name the coupling", "program": "dft", "known_error": ""}, "notes": ["Coordinates of k are in the reciprocal axes of the conventional cell."], "values": {"band_gap_eV": 3.35, "gap_type": "direct", "valence_top_at": "zone-boundary point k = (0.5, 0, −0.5)", "conduction_bottom_at": "zone-boundary point k = (0.5, 0, −0.5)", "least_direct_gap_eV": 3.35, "band_gap_with_spin_orbit_eV": 3.35}, "structure": {"cell": {"a": 7.433, "b": 8.769, "c": 10.249, "alpha": 103.21, "beta": 97.76, "gamma": 102.97}, "sites": [["C", "2i", -0.0034, 0.3377, 0.4673], ["C", "2i", 0.0069, 0.5823, 0.6344], ["C", "2i", 0.0042, 0.4178, 0.6035], ["C", "2i", 0.097, 0.3753, 0.8316], ["C", "2i", 0.1571, 0.2973, 0.0295], ["C", "2i", 0.2244, 0.5286, 0.8927], ["C", "2i", 0.2608, 0.0924, 0.5509], ["C", "2i", 0.2798, 0.4463, 0.099], ["C", "2i", 0.3138, 0.5634, 0.027], ["C", "2i", 0.3064, 0.9645, 0.9652], ["C", "2i", 0.3264, 0.0832, 0.3365], ["C", "2i", 0.3917, 0.006, 0.1034], ["C", "2i", 0.4024, 0.2335, 0.6118], ["C", "2i", 0.4119, 0.9584, 0.8636], ["C", "2i", 0.4689, 0.2296, 0.3887], ["C", "2i", 0.493, 0.6966, 0.4728], ["H", "2i", -0.0019, 0.2112, 0.4419], ["H", "2i", 0.0048, 0.6467, 0.7375], ["H", "2i", 0.0668, 0.7942, 0.3379], ["H", "2i", 0.1305, 0.2008, 0.0804], ["H", "2i", 0.1504, 0.9128, 0.1703], ["H", "2i", 0.17, 0.0377, 0.6118], ["H", "2i", 0.1547, 0.9393, 0.9373], ["H", "2i", 0.2541, 0.6178, 0.836], ["H", "2i", 0.3477, 0.4679, 0.2042], ["H", "2i", 0.3412, 0.9297, 0.7581], ["H", "2i", 0.3831, 0.5838, 0.432], ["H", "2i", 0.4118, 0.6817, 0.0741], ["H", "2i", 0.4254, 0.2881, 0.7206], ["H", "2i", 0.4543, 0.7157, 0.6788], ["N", "2i", -0.0009, 0.3278, 0.6997], ["N", "2i", 0.0664, 0.2609, 0.9002], ["N", "2i", 0.2224, 0.0171, 0.4175], ["N", "2i", 0.277, 0.0016, 0.2004]], "relaxed_in": "r²SCAN+rVV10", "starting_structure": "a measured one from the Crystallography Open Database"}, "ground_state": {"method": "r²SCAN+rVV10", "program": "dft", "energy_above_hull_meV_per_atom": 183, "band_gap_eV": 2.61, "magnetic_order": "none"}, "notes_on_the_results": {"notes": ["The valence bands are as high at the zone-boundary point k = (0.5, −0.5, 0), to within 0.01 eV.", "The conduction bands are as low at a point near k = (0, 0.33, −0.5), to within 0.01 eV.", "Spin–orbit coupling doesn't change the gap in r²SCAN on this structure, and so is taken not to change HSE06's.", "The remaining notes are on the crystal's structure and ground state.", "Its volume ends 6% smaller than in the measured structure from which it began. The calculation leaves out thermal and zero-point expansion."]}, "run_times": {"this_property": ["HSE06 single point with band energies (68 atoms, 18 k-points, bands at 8 k-points): 23 s on 32 vCPUs (AMD EPYC).", "r²SCAN single point, 2 runs (68 atoms): 7 s (18 k-points) and 33 s (75 k-points) on 16 vCPUs.", "r²SCAN single point with band energies, 3 runs (68 atoms, 18 k-points): from 6 s (bands at 15 k-points) to 67 s (bands at 77 k-points) on 16 vCPUs, summing to 88 s.", "r²SCAN+SOC single point with band energies (68 atoms, 18 k-points, with a search for the band edges over many further k-points): 26 s on 16 vCPUs (Intel Xeon).", "Together these used 53 vCPU-minutes.", "Of these, the runs added for a study of the band edges with spin–orbit coupling (methods run: r²SCAN, r²SCAN+SOC) used 41 vCPU-minutes.", "A calculation may also rest on runs that weren't added for it."]}}